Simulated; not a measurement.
{"formula": "Ba8AsN4", "space_group": "C2/m", "property": "orbital make-up of the electronic states", "method": {"name": "r²SCAN+rVV10, with Löwdin's projections of the states", "program": "our DFT code", "known_error": "In our tests on 61 crystals, our DFT code and VASP agreed within 0.05 eV on a centre and 1 point on a share nine times in ten, but another choice of orbitals often changes a share by 10 to 60% of itself, and typically moves a centre by 0.1 eV, or by 0.3 for an early metal's d and 0.7 for a metal's p."}, "notes": ["Our DFT code projects the states on free atoms' orbitals, made orthogonal by Löwdin's method, and our own script averages over energy, so counts and shares are approximate."], "caution": "The crystal's structure or ground state is in some doubt; see the notes after the results.", "values": {"filled_shells": null, "shares_at_the_fermi_level_percent": null}, "structure": {"cell": {"a": 13.962, "b": 7.911, "c": 10.089, "beta": 129.91}, "sites": [["Ba", "4i", 0.0034, 0, 0.3232], ["Ba", "4i", 0.4889, 0, 0.3027], ["Ba", "8j", 0.2396, 0.2394, 0.304], ["As", "2a", 0, 0, 0], ["N", "4h", 0, 0.2676, 0.5], ["N", "4i", 0.2641, 0, 0.5212]], "relaxed_in": "r²SCAN+rVV10", "starting_structure": "a calculated one from the Alexandria database"}, "ground_state": {"method": "r²SCAN+rVV10", "program": "our DFT code", "energy_above_hull_meV_per_atom": 60, "magnetic_order": "ferromagnetic", "kind_of_order_is_decided_in_this_method": false}, "notes_on_the_results": {"notes": ["A run for this analysis departs from the ground state's: a moment differs by 0.81 μB. So one of the two isn't converged, or they are in different states. For that reason its figures, which follow, don't count as the crystal's values. Filled states per atom, of the shells that this analysis covers, with their centre, and in brackets their mean energies around the 10% and the 90% mark: Ba 5p, 5.9 electrons at −13.51 eV (−14.67 to −12.45); As 4s, 1.8 electrons at −9.41 eV (−10.67 to −9.38); As 4p, 4.7 electrons at −1.45 eV (−2.22 to −0.96); N 2p, 4.7 electrons at −1.66 eV (−2.19 to −1.19). Energies are from the Fermi level, and states are counted down to −12 eV, or −17 for Ba 5p and As 4s. A shell may have gaps between its marks, and a little weight in a distant band can pull either one far out.", "A run for this analysis departs from the ground state's: a moment differs by 0.81 μB. So one of the two isn't converged, or they are in different states. For that reason its figures, which follow, don't count as the crystal's values. States at the Fermi level, per eV and per atom of each element: Ba 5d 0.119, As 4s 0.015, As 4p 0.136 and N 2p 0.050. So the states there are 44% Ba 5d, 1% As 4s, 6% As 4p, 9% N 2p and 40% in other orbitals. The d shell of Ba is wide enough to take in part of its neighbours' states, so its share can be too high. All the states, of both spins, per eV and atom: 0.166 at the Fermi level. Below it they average 0.187 over 0.3 eV and 0.574 over 1.5 eV, and above it 0.254 and 0.565. Within 1.5 eV of the Fermi level, and averaged over about 0.1 eV, that density is highest (2.32) at the lower end of that range. It is lowest (0.024) at −0.65 eV.", "The remaining notes are on the crystal's structure and ground state.", "The magnetic order is undecided, since no order with opposed spins was tried. DFT often gives a metal weak moments that the real one lacks, so this one's may not be real."]}, "run_times": {"this_property": ["Our DFT code, r²SCAN+rVV10 single point with density of states, 4 runs (13 atoms, 11×11×11 k-mesh for the density of states, spin-polarised): from 3.8 min (6×6×6 k-mesh) to 9.6 min (9×9×9 k-mesh) on 16 vCPUs (AMD EPYC), summing to 25 min.", "Of these, the runs added for the analysis of the shells (methods run: r²SCAN+rVV10) used 3.0 vCPU-hours.", "Of these, the runs added for the analysis of the Fermi level (methods run: r²SCAN+rVV10) used 3.6 vCPU-hours.", "A calculation may also rest on runs that weren't added for it."]}}